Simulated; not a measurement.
{"formula": "BaGd2ZnO5", "space_group": "Pnma", "property": "lattice thermal conductivity", "of": {"temperature_K": 300}, "method": {"name": "the phonons' Boltzmann equation with three-phonon, four-phonon and isotope scattering but none by spins, and wave-like tunnelling between branches, on forces from r²SCAN", "program": "The DFT code, phono3py 4.13 and FourPhonon 1.3, with our own scripts for the force constants", "known_error": "In our test of r²SCAN near 300 K on 44 crystals that are bonded in three dimensions, it lay typically 13% above single crystals' measured values and 50% above polycrystals', and one in ten was off by a factor of 2. None of those was a metal or a magnet, or held hydrogen."}, "notes": ["The conductivity is a mean over directions, for the perfect lattice as it is at 0 K, whether or not that survives to this temperature.", "The force constants were fitted to the forces in 40 randomly displaced supercells, with Born charges found by perturbation theory with PBEsol, on the crystal as relaxed in that.", "The forces are those of the antiferromagnetic state that was calculated, at 0 K. Heat that the spins carry is left out, and so is their scattering of phonons. That scattering would lower the lattice's part, above all where the spins are disordered. In our test at 300 K, MnF₂, MnO and MnTe, and NiO and Fe₂O₃ with a U, came out at 0.7 to 1.4 times their measured conductivities, but Cr₂O₃ at 3.4 times.", "The strongest bonds set the cubic forces' share, which says little of a loosely held atom.", "The carriers' medians are weighted by the heat that each mode carries, and that of the free path needn't be the product of the other two. These medians follow whichever modes still carry the heat, so more scattering can raise them.", "Branches are counted from the lowest at each wavevector.", "The phonons' mesh has 147 wavevectors, and a listed mode's share of the heat is that of all its equivalent wavevectors together. The modes nearest Γ also stand for the longer waves that the mesh misses, so their shares, and those of the lowest frequencies, depend on the mesh.", "Tunnelling between branches is in the conductivity, and is left out of the shares of the heat and of the medians.", "An element's sites are numbered in the order in which the structure lists them.", "The heat capacity and the diffusivity too are the vibrations' alone.", "Wavevectors q are in the reciprocal axes of the conventional cell.", "The remaining notes are on the crystal's structure and ground state.", "The gap in r²SCAN is typically 20 to 30% too narrow, by our tests.", "r²SCAN can choose the wrong magnetic order, or give one to a crystal that really has none."], "caution": "The crystal's structure or ground state is in some doubt; see the notes after the results.", "values": {"conductivity_W_per_m_K": 2.9, "conductivity_by_axis_W_per_m_K": {"a": 2.5, "b": 3.5, "c": 2.8}, "isotopically_pure_conductivity_W_per_m_K": 2.9, "conductivity_in_100_nm_grains_W_per_m_K": 2.2, "conductivity_by_axis_within_one_100_nm_grain_W_per_m_K": {"a": 1.9, "b": 2.8, "c": 1.9}, "frequency_below_which_heat_is_carried_in_100_nm_grains_cm-1": {"50%": 56, "90%": 235}, "percent_of_heat_by_the_lowest_three_branches_in_100_nm_grains": 53, "lattice_thermal_diffusivity_mm2_per_s": 1.2, "isochoric_heat_capacity_MJ_per_m3_K": 2.48, "heat_carriers": {"median_free_path_nm": 33, "median_speed_km_per_s": 2.5, "median_lifetime_ps": 13, "percent_of_heat_capacity_that_carries_half_the_heat": 0.49}, "frequency_below_which_heat_is_carried_cm-1": {"50%": 48, "90%": 162}, "percent_of_heat_by_frequency_cm-1": {"0 to 50": 51, "50 to 100": 30, "100 to 150": 8, "150 to 200": 3, "200 to 250": 2, "250 to 300": 2, "over 300": 5}, "percent_of_heat_by_branch": {"1": 20, "2": 25, "3": 18, "4": 4, "5": 8, "6": 1, "7 to 108": 24}, "modes_that_carry_the_most_heat": [{"branch": 3, "at": "q = (0, 0, 1/7)", "equivalent_wavevectors": 2, "frequency_cm-1": 34, "speed_km_per_s": 5.1, "lifetime_ps": 36, "percent_of_heat": 6.0}, {"branch": 3, "at": "q = (0, 1/7, 0)", "equivalent_wavevectors": 2, "frequency_cm-1": 48, "speed_km_per_s": 5.5, "lifetime_ps": 17, "percent_of_heat": 4.6}, {"branch": 3, "at": "q = (0, 1/7, 1/7)", "equivalent_wavevectors": 4, "frequency_cm-1": 55, "speed_km_per_s": 4.7, "lifetime_ps": 13, "percent_of_heat": 4.1}, {"branch": 5, "at": "q = (1/3, 0, 1/7)", "equivalent_wavevectors": 4, "frequency_cm-1": 59, "speed_km_per_s": 4.3, "lifetime_ps": 13, "percent_of_heat": 3.8}, {"branch": 2, "at": "q = (0, 0, 1/7)", "equivalent_wavevectors": 2, "frequency_cm-1": 21, "speed_km_per_s": 3.1, "lifetime_ps": 51, "percent_of_heat": 3.1}, {"branch": 1, "at": "q = (1/3, 1/7, 1/7)", "equivalent_wavevectors": 8, "frequency_cm-1": 37, "speed_km_per_s": 2.5, "lifetime_ps": 17, "percent_of_heat": 2.9}, {"branch": 2, "at": "q = (1/3, 1/7, 1/7)", "equivalent_wavevectors": 8, "frequency_cm-1": 44, "speed_km_per_s": 2.8, "lifetime_ps": 14, "percent_of_heat": 2.9}, {"branch": 2, "at": "q = (1/3, 0, 0)", "equivalent_wavevectors": 2, "frequency_cm-1": 28, "speed_km_per_s": 2.9, "lifetime_ps": 30, "percent_of_heat": 2.7}], "heat_capacity_weighted_anharmonic_linewidth_percent_of_frequency": 3.4, "cubic_forces_at_classical_thermal_displacements_percent_of_harmonic": 15, "four_phonon_percent_of_heat_carrying_phonons_scattering": 12, "tunnelling_percent_of_conductivity": 19}, "structure": {"cell": {"a": 12.468, "b": 5.768, "c": 7.15}, "sites": [["Ba", "4c", 0.0998, 0.25, 0.0764], ["Gd", "4c", 0.2075, 0.25, 0.6189], ["Gd", "4c", 0.4254, 0.25, 0.8987], ["Zn", "4c", 0.3498, 0.25, 0.3087], ["O", "4c", 0.4006, 0.25, 0.5699], ["O", "8d", 0.0654, 0.5049, 0.668], ["O", "8d", 0.2248, 0.0035, 0.3551]], "relaxed_in": "r²SCAN", "starting_structure": "a measured one from the Crystallography Open Database"}, "ground_state": {"method": "r²SCAN", "program": "dft", "energy_above_hull_meV_per_atom": 0, "magnetic_order": "antiferromagnetic", "kind_of_order_is_decided_in_this_method": false}, "notes_on_the_results": {"notes": ["The conductivity would be 12% higher without four-phonon scattering, and unchanged in the relaxation-time approximation.", "Our own correction for the longest sound waves, which phono3py's mesh samples poorly, gives 15% of the conductivity.", "The grains' walls are taken to scatter every phonon. The conductivity in grains includes 0.56 W/(m K) of tunnelling, which was calculated again with the walls' scattering added to the modes' widths. The values by axis within one grain include tunnelling.", "Tunnelling isn't calculated again for the mean values without four-phonon scattering and with one isotope of each element, but is held at 0.56 W/(m K).", "By the fitted force constants, the lowest optical mode at Γ is 51 cm⁻¹, moving the atoms mostly along b, with 50% of its kinetic energy on Gd (43% on Gd1), 23% on O (19% on O3) and 18% on Ba; and the lowest mode of the waves that double the cell, at q = (1/2, 0, 0), is 27 cm⁻¹, moving the atoms mostly along b, with 53% of its kinetic energy on Gd (28% on Gd1 and 25% on Gd2), 21% on Ba, 15% on O and 10% on Zn. Under 40 cm⁻¹ the fit can be off by tens of cm⁻¹, and can hide a weak instability. A mode can be low because its atoms are heavy, so these shares needn't show which atom is held most loosely.", "A separate calculation of its harmonic spectrum, by frozen waves, found no imaginary mode at its own wavevectors.", "The remaining notes are on the crystal's structure and ground state.", "The magnetic order is undecided, since the lowest states are too close to rank with confidence."]}, "run_times": {"this_property": ["Drawing of randomly displaced supercells: 3 s on 4 vCPUs (AMD EPYC).", "r²SCAN single point, 44 runs (spin-polarised): from 27 s (108 atoms, 2 k-points) to 4.2 min (180 atoms, 6 k-points) on 16 vCPUs (AMD EPYC), summing to 55 min.", "PBEsol single point (36 atoms, 16 k-points, spin-polarised): 37 s on 4 vCPUs (AMD EPYC).", "PBEsol single point (36 atoms, 80 k-points, spin-polarised): 45 s on 16 vCPUs (AMD EPYC).", "PBEsol relaxation (36 atoms, 16 k-points, spin-polarised, 6 steps): 27 s on 16 vCPUs (AMD EPYC).", "PBEsol single point with band energies, 4 runs (36 atoms, 80 k-points, spin-polarised): from 44 s (bands at 15 k-points) to 3.9 min (bands at 58 k-points) on 16 vCPUs, summing to 7.1 min.", "PBEsol DFPT permittivity and Born charges with their ground state (36 atoms, 36 k-points, further k-points of its own for the field's response, spin-polarised): 2.6 min on 16 vCPUs (AMD EPYC).", "phono3py and FourPhonon, phonon Boltzmann transport with three-phonon scattering and randomly sampled four-phonon processes, after a fit of force constants to given forces (36 atoms, 147 three-phonon q-points): 7.0 min on 16 vCPUs (AMD EPYC).", "Together these used 19 vCPU-hours."]}}